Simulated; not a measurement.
{"formula": "C4H32Ca3O26P2", "space_group": "P-1", "property": "Bader charges", "method": {"name": "r²SCAN+rVV10, with Bader's analysis of the density", "program": "our DFT code", "known_error": "In our tests on over 100 crystals, our DFT code's and VASP's mean charges of an element differed by 0.01 e in the median, and by about 0.3 e at most, in perchlorates, where our DFT code's match a calculation with all the electrons."}, "notes": ["Sites are numbered by element in the order of the structure's list, and are given only where an element's atoms differ by 0.05 e or more.", "A Bader charge is not an oxidation state: in a salt it's usually smaller, and in an alloy it also counts how the atoms share the space.", "Our own script averages the atoms' charges, and gives any maximum of the density on a bond between two like atoms of a non-metal or metalloid to those atoms.", "The remaining notes are on the crystal's structure and ground state.", "In a crystal of molecules, the gap in r²SCAN+rVV10 was typically 35 to 45% narrower than by G₀W₀ in our tests."], "values": {"mean_charges_e": {"Ca": 1.68, "H": 0.6, "C": 0.81, "P": 3.64, "O": -1.33}, "charges_of_unlike_sites_e": {"H1": 0.63, "H2": 0.13, "H3": 0.63, "H4": 0.63, "H5": 0.6, "H6": 0.63, "H7": 0.63, "H8": 0.63, "H9": 0.64, "H10": 0.61, "H11": 0.61, "H12": 0.64, "H13": 0.63, "H14": 0.64, "H15": 0.62, "H16": 0.63, "C1": -0.12, "C2": 1.73, "O1": -1.54, "O2": -1.28, "O3": -1.56, "O4": -1.19, "O5": -1.31, "O6": -1.24, "O7": -1.29, "O8": -1.28, "O9": -1.27, "O10": -1.29, "O11": -1.26, "O12": -1.54, "O13": -1.27}, "mean_basin_volumes_Å3": {"Ca": 11.8, "H": 2.0, "C": 6.3, "P": 3.5, "O": 17.0}}, "structure": {"cell": {"a": 6.158, "b": 9.174, "c": 11.151, "alpha": 66.75, "beta": 85.94, "gamma": 86.79}, "sites": [["Ca", "1a", 0, 0, 0], ["Ca", "2i", 0.4389, 0.3945, 0.2893], ["H", "2i", 0.04, 0.4994, 0.684], ["H", "2i", 0.0679, 0.8613, 0.7644], ["H", "2i", 0.0544, 0.1577, 0.4148], ["H", "2i", 0.0915, 0.6537, 0.239], ["H", "2i", 0.1114, 0.5362, 0.8506], ["H", "2i", 0.1576, 0.2585, 0.5462], ["H", "2i", 0.2125, 0.6605, 0.5196], ["H", "2i", 0.282, 0.5017, 0.9543], ["H", "2i", 0.2861, 0.4771, 0.5577], ["H", "2i", 0.2934, 0.8917, 0.5419], ["H", "2i", 0.321, 0.8019, 0.9108], ["H", "2i", 0.3984, 0.2347, 0.5858], ["H", "2i", 0.3764, 0.287, 0.8895], ["H", "2i", 0.3987, 0.9738, 0.8288], ["H", "2i", 0.4038, 0.7559, 0.1703], ["H", "2i", 0.4345, 0.95, 0.6275], ["C", "2i", 0.108, 0.1336, 0.2454], ["C", "2i", 0.2122, 0.2364, 0.1141], ["P", "2i", 0.2023, 0.9247, 0.3008], ["O", "2i", 0.0879, 0.8418, 0.4362], ["O", "2i", 0.0915, 0.5399, 0.259], ["O", "2i", 0.1384, 0.859, 0.2025], ["O", "2i", 0.1586, 0.1933, 0.3396], ["O", "2i", 0.1721, 0.2077, 0.0162], ["O", "2i", 0.2377, 0.5807, 0.8698], ["O", "2i", 0.2728, 0.5649, 0.5885], ["O", "2i", 0.2979, 0.3116, 0.5245], ["O", "2i", 0.3081, 0.9095, 0.9067], ["O", "2i", 0.3339, 0.3447, 0.1085], ["O", "2i", 0.3664, 0.8583, 0.6231], ["O", "2i", 0.4489, 0.923, 0.3113], ["O", "2i", 0.4902, 0.33, 0.82]], "relaxed_in": "r²SCAN+rVV10", "starting_structure": "a measured one from the Crystallography Open Database"}, "ground_state": {"method": "r²SCAN+rVV10", "program": "our DFT code", "energy_above_hull_meV_per_atom": 59, "magnetic_order": "none"}, "run_times": {"this_property": ["Our DFT code, r²SCAN+rVV10 single point with Bader charges (67 atoms, 72 k-points): 33 s on 16 vCPUs (AMD EPYC)."]}}